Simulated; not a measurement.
{"formula": "FePt5Cu2", "space_group": "I4/mmm", "property": "optical response and colour of a metal", "method": {"name": "r²SCAN", "program": "dft", "known_error": "In our tests on 21 metals, its reflectance near 633 nm missed the measured one by 4 percentage points in the median, but by 19 to 28 in copper, TiN and AuAl₂, and in an earlier test by 38 in VN."}, "notes": ["The spectrum is that of independent particles, without local fields or spin–orbit coupling. The free electrons' damping isn't calculated, but taken as 0.1 eV. The transitions between bands are smeared by 0.1 eV, and their lifetimes, which would smooth peaks and dips, are left out.", "A reflectance is a flat surface's at normal incidence, and the colour is that of its mirror reflection in daylight. They and ε are means over polarisations. The film is free-standing and has that mean ε, and the sunlight is AM1.5G. The sphere is far smaller than the wavelength, and a value for a range is a mean over photon energy.", "r²SCAN puts the filled d bands of Cu too high, so any transitions from them begin too low, in a true metal by some tenths of an eV. These are the figures of the magnetic order that is given, and can change much with that order. The plasma energy and colour can be far off if the moments are false.", "The lowest plasmon is taken as the first energy at which ε₁ rises through zero with an ε₂ under 2, or under 5 if that zero is sharp. The strongest peak of energy loss can lie far higher. Over 8 eV ε₁ often grazes zero, so the plasmon can be many eV wide, and another zero could have counted. Its energy hasn't been tested against measurement.", "The remaining notes are on the crystal's structure and ground state.", "r²SCAN puts the magnetic metals Cr, Fe and Co too low in energy beside many of their compounds, so one that has been made can seem unstable, most of all where that element is among its competing phases.", "r²SCAN can give a metal moments that are too large, or that the real one lacks, and can choose the wrong order."], "values": {"unscreened_plasma_energy_of_free_electrons_eV": 4.47, "least_unscreened_plasma_energy_over_polarisations_eV": 4.27, "polarisation_of_plasmon_and_onset": "none, as they are those of the mean ε", "lowest_plasmon_eV": 23.24, "interband_onset_eV": null, "reflectance_percent": {"450 nm": 64, "550 nm": 69, "633 nm": 68, "650 nm": 68}, "permittivity_at_633_nm": {"ε1": -12, "ε2": 31}, "interband_ε2": {"0.5 eV": 97, "0.75 eV": 78, "1 eV": 75, "1.25 eV": 54, "1.5 eV": 43, "2 eV": 30, "3 eV": 14, "5 eV": 5.1}, "plasmonic_quality_−ε1/ε2_at_633_nm": 0.4, "colour_CIELAB": {"L*": 86, "a*": -1, "b*": 3, "C*": 4}, "sunlight_absorbed_by_an_opaque_piece_percent": 30, "daylight_through_a_10_nm_film_percent": 15, "width_of_hyperbolic_range_eV": 0.0, "absorption_of_a_small_sphere_in_water_um2_per_um3": {"400 to 700 nm": 12, "700 to 1350 nm": 2.8}, "mean_interband_ε2_from_800_to_2500_nm": 68}, "structure": {"cell": {"a": 3.922, "c": 14.638}, "sites": [["Fe", "2a", 0, 0, 0], ["Pt", "2b", 0, 0, 0.5], ["Pt", "8g", 0, 0.5, 0.1288], ["Cu", "4e", 0, 0, 0.2504]], "relaxed_in": "r²SCAN", "starting_structure": "a calculated one from the Alexandria database"}, "ground_state": {"method": "r²SCAN", "program": "dft", "energy_above_hull_meV_per_atom": 11, "magnetic_order": "ferromagnetic"}, "notes_on_the_results": {"notes": ["The free electrons' plasma energy is 4.47 eV (4.6 across c and 4.3 along c). The mean ε₁ first rises through zero at 6.97 eV, but with an ε₂ of 4.1 that is too damped to count as a plasmon. With such a loss a zero counts only if its width is under a fifth of its energy, and this one's width is more than that energy. The lowest zero that is sharp, or has little loss, is the plasmon at 23.24 eV.", "The mean ε₂ of the transitions between bands is already over 1 at 0.3 eV, the lowest energy that is looked at, so no onset is given. A clear window, in which it stays under 1 just above the plasmon, is looked for only where the plasmon lies under 5 eV.", "At 633 nm, depending on the polarisation, it reflects 67% across c and 70% along c, a contrast of 3 points.", "The absorption of a small sphere of it in water has no strong, clear peak between 0.5 and 5 eV, but rises to 101 μm² per μm³ by 5 eV. The sphere's plasmon needs ε₁ near −3.5 and a small ε₂.", "From 6.57 eV to 7.01 eV, ε₁ is negative for one polarisation and positive for another, and that is the widest of several such stretches. But to count as hyperbolic it has to be larger in size than ε₂ in both, and no such range is 0.05 eV wide. Within that stretch it comes nearest at 6.76 eV, where ε is −0.30 + 4.2i across c and 0.24 + 4.3i along c."]}, "run_times": {"this_property": ["r²SCAN single point with independent-particle optics (8 atoms, 784 k-points, 392-point k-mesh for the optics, 142 bands, k·p interpolation between the k-points, spin-polarised): 3.6 min on 4 vCPUs (AMD EPYC)."]}}